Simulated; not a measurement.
{"formula": "RbAsH2", "space_group": "Pmmn", "property": "electric field gradients and quadrupole couplings", "method": {"name": "r²SCAN", "program": "dft", "known_error": "In our tests on 74 crystals, 83 quadrupole couplings of various elements lay typically 10% from the measured ones, and within 25% four times in five, though small ones can be far off."}, "notes": ["The gradients are for atoms at rest. Vzz is the tensor's principal value of largest size. A coupling is the size of eQVzz/h, for the isotope's tabulated quadrupole moment Q (Stone, IAEA, INDC(NDS)-0833, 2021).", "Our tests had no ²H.", "The remaining notes are on the crystal's structure and ground state.", "The gap in r²SCAN is typically 20 to 30% too narrow, by our tests."], "structure": {"origin_choice": 2, "cell": {"a": 4.634, "b": 5.719, "c": 7.408}, "sites": [["Rb", "2a", 0.25, 0.25, 0.2458], ["As", "2a", 0.25, 0.25, 0.7665], ["H", "4f", 0.0138, 0.25, 0.6232]], "relaxed_in": "r²SCAN", "starting_structure": "a calculated one from the Alexandria database"}, "values": {"sites": {"Rb": {"Vzz_1e21_V_per_m2": 1.33, "asymmetry": 0.57, "isotope": "87Rb", "quadrupole_coupling_size_MHz": 4.28, "highest_NQR_line_MHz": 2.25}, "As": {"Vzz_1e21_V_per_m2": -32.3, "asymmetry": 0.62, "Vzz_axis": "along b", "isotope": "75As", "quadrupole_coupling_size_MHz": 243, "highest_NQR_line_MHz": 129}, "H": {"Vzz_1e21_V_per_m2": 1.44, "asymmetry": 0.18, "isotope": "2H", "quadrupole_coupling_size_MHz": 0.1, "highest_NQR_line_MHz": 0.079}}}, "ground_state": {"method": "r²SCAN", "program": "dft", "energy_above_hull_meV_per_atom": 0, "magnetic_order": "none"}, "notes_on_the_results": {"notes": ["By Löwdin's projections, As's p orbital along the axis of Vzz holds 1.84 electrons, and the two across it 1.06 each on average. These counts move charge from anions to cations, so they compare only between sites with like neighbours, and to about 0.03 electron. In our tests such counts followed large changes of a gradient, but not always those of about 10%."]}, "run_times": {"this_property": ["r²SCAN single point with electric field gradients (8 atoms, 200 k-points): 13 s on 4 vCPUs (Intel Xeon).", "r²SCAN single point (8 atoms, 200 k-points): 14 s on 4 vCPUs (Intel Xeon).", "Together these used 1.8 vCPU-minutes."]}}